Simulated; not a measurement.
{"formula": "Sr2Au4Ge3Si", "space_group": "P-4m2", "property": "electric field gradients and quadrupole couplings", "method": {"name": "r²SCAN", "program": "dft", "known_error": "These runs use's own PAW data, which differ from the ground state's."}, "notes": ["The gradients are for atoms at rest. Vzz is the tensor's principal value of largest size. A coupling is the size of eQVzz/h, for the isotope's tabulated quadrupole moment Q (Stone, IAEA, INDC(NDS)-0833, 2021). A site's number counts its element's sites in the structure's order.", "Spin–orbit coupling is left out, which can move the gradients at and beside Au. In our tests it moved some heavy elements' by next to nothing, and Bi's in Bi₂Se₃ by over half."], "caution": "Some of these results are doubtful; see the notes after them.", "structure": {"cell": {"a": 4.475, "c": 10.562}, "sites": [["Sr", "2g", 0, 0.5, 0.2484], ["Au", "1a", 0, 0, 0], ["Au", "1b", 0.5, 0.5, 0], ["Au", "2g", 0, 0.5, 0.623], ["Ge", "1c", 0.5, 0.5, 0.5], ["Ge", "2g", 0, 0.5, 0.8666], ["Si", "1d", 0, 0, 0.5]], "relaxed_in": "r²SCAN", "starting_structure": "a calculated one from the Alexandria database"}, "values": {"sites": {"Sr": {"Vzz_1e21_V_per_m2": 1.32, "asymmetry": 0.23, "isotope": "87Sr", "quadrupole_coupling_size_MHz": 9.74, "highest_NQR_line_MHz": 1.62}, "Au1": {"Vzz_1e21_V_per_m2": -5.47, "asymmetry": 0.0, "Vzz_axis": "along c", "isotope": "197Au", "quadrupole_coupling_size_MHz": 72.3, "highest_NQR_line_MHz": 36.1}, "Au2": {"Vzz_1e21_V_per_m2": -5.55, "asymmetry": 0.0, "Vzz_axis": "along c", "isotope": "197Au", "quadrupole_coupling_size_MHz": 73.4, "highest_NQR_line_MHz": 36.7}, "Au3": {"Vzz_1e21_V_per_m2": 2.86, "asymmetry": 0.52, "Vzz_axis": "at right angles to c", "isotope": "197Au", "quadrupole_coupling_size_MHz": 37.9, "highest_NQR_line_MHz": 19.8}, "Ge1": {"Vzz_1e21_V_per_m2": -8.29, "asymmetry": 0.0, "isotope": "73Ge", "quadrupole_coupling_size_MHz": 39.3, "highest_NQR_line_MHz": 6.55}, "Ge2": {"Vzz_1e21_V_per_m2": 1.78, "asymmetry": 0.06, "isotope": "73Ge", "quadrupole_coupling_size_MHz": 8.43, "highest_NQR_line_MHz": 1.4}, "Si": {"Vzz_1e21_V_per_m2": -2.71, "asymmetry": 0.0}}}, "ground_state": {"method": "r²SCAN", "program": "dft", "energy_above_hull_meV_per_atom": 37, "magnetic_order": "none"}, "notes_on_the_results": {"notes": ["At Au1, a coarser mesh of k-points changes the gradient by 5%.", "At Au3, a coarser mesh of k-points changes the gradient by 15%.", "By Löwdin's projections in the DFT code, Au1's d orbitals hold 9.61 electrons, and dxy + dx²−y² − (dxz + dyz)/2 − dz² is +0.02, with z along the axis of Vzz; Au2's d orbitals hold 9.61 electrons, and dxy + dx²−y² − (dxz + dyz)/2 − dz² is +0.02, with z along the axis of Vzz; Au3's d orbitals hold 9.51 electrons, and dxy + dx²−y² − (dxz + dyz)/2 − dz² is 0.00, with z along the axis of Vzz. These counts move charge from anions to cations, so they compare only between sites with like neighbours, and to about 0.03 electron. A positive imbalance makes Vzz more positive, but uneven p orbitals, which aren't counted, often outweigh it.", "The gradient at Au1, Au2 and Au3 is less sure than the known error says. Those of linear gold(I) were 11 to 38% too small, and those of square-planar gold(III) up to 1.9 mm/s off, most of all where the measured one is near zero.", "At Sr, Ge1, Ge2 and Si, a coarser mesh of k-points may change the gradient by up to a quarter, or by 0.04 × 10²¹ V/m² where it is small."]}, "run_times": {"this_property": ["r²SCAN single point with electric field gradients (10 atoms, 1,960 k-points): 2.1 min on 4 vCPUs (Intel Xeon).", "r²SCAN single point with electric field gradients on a coarser k-mesh as a check (10 atoms, 864 k-points): 61 s on 4 vCPUs (Intel Xeon).", "r²SCAN single point (10 atoms, 432 k-points): 39 s on 4 vCPUs (AMD EPYC).", "Together these used 15 vCPU-minutes."]}}